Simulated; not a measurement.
{"formula": "Sr3Ga2P4", "space_group": "C2/c", "property": "infrared spectrum", "method": {"name": "r²SCAN, from the harmonic vibrations at Γ and the Born charges", "program": "dft", "known_error": "In our tests of r²SCAN on 200 measured infrared and Raman lines of 41 crystals, half of the frequencies were within 1.6% and nine in ten within 7%, soft ones worst, but no intensity was compared with a measurement."}, "notes": ["By symmetry, the optical modes are 13Ag + 14Bg, seen in Raman spectra alone; and 12Au + 12Bu, seen in infrared spectra alone.", "Only a few kinds of bond are examined in naming a mode's motion, so it may also stretch others.", "The lines are at their harmonic, transverse frequencies. Stability away from Γ wasn't calculated. Intensities are areas, averaged over directions and for a mole of the formula as it's written. A relative one has the largest as 100, and is null where symmetry forbids the line. Brackets give the direction of the field that is absorbed. Only the main shares of the kinetic energy are given.", "The remaining notes are on the crystal's structure and ground state.", "The gap in r²SCAN is typically 20 to 30% too narrow, by our tests."], "caution": "The crystal's structure or ground state is in some doubt; see the notes after the results.", "structure": {"cell": {"a": 13.201, "b": 10.219, "c": 6.661, "beta": 90.41}, "sites": [["Sr", "4e", 0, 0.1003, 0.25], ["Sr", "8f", 0.1235, 0.3712, 0.5393], ["Ga", "8f", 0.2037, 0.1205, 0.9174], ["P", "8f", 0.1194, 0.3231, 0.0224], ["P", "8f", 0.1581, 0.0817, 0.5757]], "relaxed_in": "r²SCAN", "starting_structure": "a calculated one from the Materials Project"}, "values": {"infrared_active_lines": 24, "strongest_line_cm-1": 255, "its_intensity_km_per_mol": 1093, "total_intensity_km_per_mol": 4596, "highest_polar_longitudinal_frequency_cm-1": 358, "lines": [{"frequency_cm-1": 59, "symmetry": "Ag", "relative_intensity": null, "raman_active": true, "kinetic_energy": "Sr 96%"}, {"frequency_cm-1": 71, "symmetry": "Au (∥ b)", "relative_intensity": 0, "raman_active": false, "kinetic_energy": "Sr 93%"}, {"frequency_cm-1": 74, "symmetry": "Bu (⊥ b)", "relative_intensity": 10, "raman_active": false, "kinetic_energy": "Sr 74%, Ga 17%"}, {"frequency_cm-1": 79, "symmetry": "Bg", "relative_intensity": null, "raman_active": true, "kinetic_energy": "Sr 96%"}, {"frequency_cm-1": 83, "symmetry": "Ag", "relative_intensity": null, "raman_active": true, "kinetic_energy": "Sr 65%, Ga 21%"}, {"frequency_cm-1": 89, "symmetry": "Bu (⊥ b)", "relative_intensity": 0, "raman_active": false, "kinetic_energy": "Sr 70%, Ga 19%"}, {"frequency_cm-1": 93, "symmetry": "Bg", "relative_intensity": null, "raman_active": true, "kinetic_energy": "Sr 90%"}, {"frequency_cm-1": 97, "symmetry": "Au (∥ b)", "relative_intensity": 0, "raman_active": false, "kinetic_energy": "Sr 85%"}, {"frequency_cm-1": 102, "symmetry": "Bg", "relative_intensity": null, "raman_active": true, "kinetic_energy": "Sr 58%, Ga 25%, P 17%"}, {"frequency_cm-1": 103, "symmetry": "Ag", "relative_intensity": null, "raman_active": true, "kinetic_energy": "Ga 68%, P 20%"}, {"frequency_cm-1": 105, "symmetry": "Bu (⊥ b)", "relative_intensity": 3, "raman_active": false, "kinetic_energy": "Sr 71%, Ga 24%"}, {"frequency_cm-1": 107, "symmetry": "Au (∥ b)", "relative_intensity": 0, "raman_active": false, "kinetic_energy": "Ga 53%, Sr 31%, P 16%"}, {"frequency_cm-1": 112, "symmetry": "Bg", "relative_intensity": null, "raman_active": true, "kinetic_energy": "Sr 85%"}, {"frequency_cm-1": 113, "symmetry": "Au (∥ b)", "relative_intensity": 1, "raman_active": false, "kinetic_energy": "Sr 49%, Ga 37%"}, {"frequency_cm-1": 124, "symmetry": "Ag", "relative_intensity": null, "raman_active": true, "kinetic_energy": "Sr 76%"}, {"frequency_cm-1": 124, "symmetry": "Bg", "relative_intensity": null, "raman_active": true, "kinetic_energy": "Sr 72%, Ga 21%"}, {"frequency_cm-1": 125, "symmetry": "Ag", "relative_intensity": null, "raman_active": true, "kinetic_energy": "Sr 78%, Ga 17%"}, {"frequency_cm-1": 125, "symmetry": "Bu (⊥ b)", "relative_intensity": 6, "raman_active": false, "kinetic_energy": "Sr 58%, Ga 33%"}, {"frequency_cm-1": 131, "symmetry": "Ag", "relative_intensity": null, "raman_active": true, "kinetic_energy": "Ga 47%, Sr 38%"}, {"frequency_cm-1": 135, "symmetry": "Bg", "relative_intensity": null, "raman_active": true, "kinetic_energy": "Ga 61%, Sr 22%, P 17%"}, {"frequency_cm-1": 142, "symmetry": "Bu (⊥ b)", "relative_intensity": 23, "raman_active": false, "kinetic_energy": "Sr 45%, Ga 33%, P 23%"}, {"frequency_cm-1": 149, "symmetry": "Au (∥ b)", "relative_intensity": 2, "raman_active": false, "kinetic_energy": "Sr 41%, Ga 40%, P 19%"}, {"frequency_cm-1": 152, "symmetry": "Au (∥ b)", "relative_intensity": 13, "raman_active": false, "kinetic_energy": "Sr 36%, Ga 32%, P 32%"}, {"frequency_cm-1": 154, "symmetry": "Bg", "relative_intensity": null, "raman_active": true, "kinetic_energy": "Ga 47%, P 34%, Sr 19%"}, {"frequency_cm-1": 161, "symmetry": "Bu (⊥ b)", "relative_intensity": 4, "raman_active": false, "kinetic_energy": "Sr 64%, Ga 23%"}, {"frequency_cm-1": 168, "symmetry": "Ag", "relative_intensity": null, "raman_active": true, "kinetic_energy": "Ga 62%, P 22%, Sr 17%"}, {"frequency_cm-1": 169, "symmetry": "Bg", "relative_intensity": null, "raman_active": true, "kinetic_energy": "P 60%, Ga 27%"}, {"frequency_cm-1": 176, "symmetry": "Ag", "relative_intensity": null, "raman_active": true, "kinetic_energy": "P 85%"}, {"frequency_cm-1": 182, "symmetry": "Bu (⊥ b)", "relative_intensity": 28, "raman_active": false, "kinetic_energy": "P 84%"}, {"frequency_cm-1": 184, "symmetry": "Bg", "relative_intensity": null, "raman_active": true, "kinetic_energy": "Ga 57%, Sr 29%"}, {"frequency_cm-1": 199, "symmetry": "Au (∥ b)", "relative_intensity": 4, "raman_active": false, "kinetic_energy": "P 65%, Ga 33%"}, {"frequency_cm-1": 234, "symmetry": "Au (∥ b)", "relative_intensity": 16, "raman_active": false, "kinetic_energy": "P 90%"}, {"frequency_cm-1": 235, "symmetry": "Bu (⊥ b)", "relative_intensity": 49, "raman_active": false, "kinetic_energy": "P 85%"}, {"frequency_cm-1": 236, "symmetry": "Ag", "relative_intensity": null, "raman_active": true, "kinetic_energy": "P 81%"}, {"frequency_cm-1": 237, "symmetry": "Bg", "relative_intensity": null, "raman_active": true, "kinetic_energy": "P 88%"}, {"frequency_cm-1": 255, "symmetry": "Au (∥ b)", "relative_intensity": 100, "raman_active": false, "kinetic_energy": "P 75%, Ga 23%", "motion": "stretches Ga–P"}, {"frequency_cm-1": 258, "symmetry": "Bg", "relative_intensity": null, "raman_active": true, "kinetic_energy": "P 85%", "motion": "stretches Ga–P"}, {"frequency_cm-1": 261, "symmetry": "Bu (⊥ b)", "relative_intensity": 22, "raman_active": false, "kinetic_energy": "P 70%, Ga 30%", "motion": "stretches Ga–P"}, {"frequency_cm-1": 265, "symmetry": "Ag", "relative_intensity": null, "raman_active": true, "kinetic_energy": "P 86%", "motion": "stretches Ga–P"}, {"frequency_cm-1": 276, "symmetry": "Au (∥ b)", "relative_intensity": 10, "raman_active": false, "kinetic_energy": "P 74%, Ga 25%", "motion": "stretches Ga–P"}, {"frequency_cm-1": 276, "symmetry": "Bu (⊥ b)", "relative_intensity": 69, "raman_active": false, "kinetic_energy": "P 64%, Ga 34%", "motion": "stretches Ga–P"}, {"frequency_cm-1": 281, "symmetry": "Bg", "relative_intensity": null, "raman_active": true, "kinetic_energy": "P 82%, Ga 17%", "motion": "stretches Ga–P"}, {"frequency_cm-1": 292, "symmetry": "Bu (⊥ b)", "relative_intensity": 6, "raman_active": false, "kinetic_energy": "P 94%"}, {"frequency_cm-1": 293, "symmetry": "Ag", "relative_intensity": null, "raman_active": true, "kinetic_energy": "P 93%"}, {"frequency_cm-1": 306, "symmetry": "Ag", "relative_intensity": null, "raman_active": true, "kinetic_energy": "P 81%, Ga 18%", "motion": "stretches Ga–P"}, {"frequency_cm-1": 311, "symmetry": "Bg", "relative_intensity": null, "raman_active": true, "kinetic_energy": "P 88%", "motion": "stretches Ga–P"}, {"frequency_cm-1": 312, "symmetry": "Au (∥ b)", "relative_intensity": 14, "raman_active": false, "kinetic_energy": "P 86%", "motion": "stretches Ga–P"}, {"frequency_cm-1": 326, "symmetry": "Bu (⊥ b)", "relative_intensity": 34, "raman_active": false, "kinetic_energy": "P 86%", "motion": "stretches Ga–P"}, {"frequency_cm-1": 331, "symmetry": "Ag", "relative_intensity": null, "raman_active": true, "kinetic_energy": "P 87%", "motion": "stretches Ga–P"}, {"frequency_cm-1": 344, "symmetry": "Au (∥ b)", "relative_intensity": 9, "raman_active": false, "kinetic_energy": "P 93%", "motion": "stretches Ga–P"}, {"frequency_cm-1": 348, "symmetry": "Bg", "relative_intensity": null, "raman_active": true, "kinetic_energy": "P 89%", "motion": "stretches Ga–P"}]}, "ground_state": {"method": "r²SCAN", "program": "dft", "energy_above_hull_meV_per_atom": 0, "magnetic_order": "none"}, "notes_on_the_results": {"notes": ["The Born charges, as means over directions and each element's atoms, are 2.50 for Sr, 2.25 for Ga and −3.00 for P. A line's dipole needn't follow from the mean Born charges, since their principal values run from 1.76 to 3.25 for Sr, from 1.56 to 2.96 for Ga and from −3.46 to −2.38 for P.", "The remaining notes are on the crystal's structure and ground state.", "Learned potentials relaxed some other structures of this formula and put them higher, and DFT didn't calculate them, so one may still be lower."]}, "run_times": {"this_property": ["r²SCAN DFPT Γ-point phonons, permittivity and Born charges with their ground state (18 atoms, 32 k-points, further k-points of its own for the field's response): 2.4 min on 16 vCPUs (AMD EPYC)."]}}